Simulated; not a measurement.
{"formula": "InAlF4", "space_group": "C2/m", "property": "refractive index and optical absorption", "method": {"name": "r²SCAN+rVV10 by independent particles, moved to HSE06's gap, without excitons, local fields, phonons or spin–orbit coupling", "program": "dft", "known_error": "In our tests on 54 crystals with direct gaps over 1.2 eV, it missed the refractive index measured below the gap by 3% on average, while Abbe numbers were about a quarter too high, and absorption near the edge was often only half the measured."}, "notes": ["Local fields would lower the index and the absorption most for light polarised perpendicular to its layers. In our tests on four layered semiconductors, that index less the one within the layers was 0.2 to 0.6 too high, so a large birefringence may be half the real one, and a small one many times too small or of the wrong sign.", "The onsets share the error of HSE06's gap. In our tests on 31 oxides and halides of Zn, Cd, Ga, In, Ge, Sn or Sb, HSE06's gap was nearly always narrower than the measured one, by 0.55 eV on average.", "Coordinates of k are in the reciprocal axes of the conventional cell.", "The remaining notes are on the crystal's structure and ground state.", "The gap of a halide in r²SCAN+rVV10 is typically 25 to 35% too narrow, by our tests."], "caution": "The crystal's structure or ground state is in some doubt; see the notes after the results.", "structure": {"cell": {"a": 12.509, "b": 5.609, "c": 5.154, "beta": 97.31}, "sites": [["In", "4i", 0.2346, 0, 0.6956], ["Al", "4g", 0, 0.2503, 0], ["F", "4i", 0.0127, 0, 0.2327], ["F", "4i", 0.4836, 0, 0.7671], ["F", "8j", 0.1413, 0.2505, 0.9923]], "relaxed_in": "r²SCAN+rVV10", "starting_structure": "a calculated one from the Alexandria database"}, "values": {"refractive_index_at_long_wavelengths": 1.82, "electronic_permittivity": 3.35, "refractive_index_at_589_nm": 1.96, "refractive_index_at_589_nm_by_polarisation": {"at 24° from a": 1.68, "at 17° from c": 1.8, "along b": 2.4}, "birefringence_at_long_wavelengths": 0.435, "birefringence_at_589_nm": 0.716, "abbe_number": 5.6, "onset_of_direct_absorption_at_1_per_μm_eV": 2.82, "onset_above_band_gap_eV": 0.02, "onset_of_direct_absorption_at_10_per_μm_eV": 2.88, "direct_absorption_at_589_nm_per_μm": 0, "efficiency_of_an_ideal_solar_cell_0.5_μm_thick_by_direct_absorption_percent": 6.8}, "ground_state": {"method": "r²SCAN+rVV10", "program": "dft", "energy_above_hull_meV_per_atom": 76, "magnetic_order": "none"}, "notes_on_the_results": {"notes": ["Every transition is moved up by 0.47 eV, which makes the least direct gap 2.82 eV, as in HSE06. That is also its band gap, to within 0.02 eV.", "The transition across r²SCAN+rVV10's least direct gap, at a point near k = (0.98, 0.04, 0), is allowed: its Kane energy 2|p|²/m is 1.47 eV, as a mean over polarisations.", "Some polarisation reaches 1 per μm at 2.82 eV, and at 5.21 eV all of them do, a spread of 2.39 eV. The first polarisation lies along b and the last nearly perpendicular to the bc plane, 90° apart.", "Up to 10 eV, the mean ε₂, smoothed by 0.1 eV, has peaks of 4.2 at 4.0 eV, 3.4 at 6.0 eV and 4.3 at 6.7 eV.", "The mean indices, the absorption, its onsets and the efficiency are from n and k averaged over the three principal polarisations, whose permittivities are the eigenvalues of the complex tensor. The electronic permittivity is the mean of those eigenvalues in the static limit, and so needn't be the mean index squared.", "Sunlight (AM1.5G) offers 3.1 mA/cm² above the band gap of 2.80 eV, of which a film 500 nm thick on a mirror, with no reflection at its front, absorbs 3.0. With only the radiative loss of a perfect absorber with that gap, a film's efficiency would be 6.8%.", "The remaining notes are on the crystal's structure and ground state.", "The crystal's relaxation began in space group P-1 with 12 atoms in the primitive cell, and ended within 0.03 Å of the higher symmetry of space group C2/m.", "Another structure of this formula, one built by analogy with a form of TlAlF₄, in space group C2/c, lies 53 meV per atom below the crystal."]}, "run_times": {"this_property": ["HSE06 single point with band energies (12 atoms, 60 k-points, bands at 4 k-points): 16 s on 16 vCPUs (AMD EPYC).", "r²SCAN+rVV10 single point with independent-particle optics (12 atoms, 96 k-points, 48-point k-mesh for the optics, 83 bands, k·p interpolation between the k-points): 49 s on 4 vCPUs (AMD EPYC).", "r²SCAN+rVV10 single point with independent-particle optics (12 atoms, 96 k-points, 1 k-point for the optics, 18 empty bands): 11 s on 16 vCPUs (Intel Xeon).", "Together these used 10 vCPU-minutes."]}}